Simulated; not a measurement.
{"formula": "Rb4Ce3BiS8", "space_group": "R-3m", "property": "Bader charges", "method": {"name": "r²SCAN+rVV10, with Bader's analysis of the density", "program": "our DFT code", "known_error": "In our tests on over 100 crystals, our DFT code's and VASP's mean charges of an element differed by 0.01 e in the median, and by about 0.3 e at most, in perchlorates, where our DFT code's match a calculation with all the electrons."}, "notes": ["Sites are numbered by element in the order of the structure's list, and are given only where an element's atoms differ by 0.05 e or more.", "A Bader charge is not an oxidation state: in a salt it's usually smaller, and in an alloy it also counts how the atoms share the space.", "Our own script averages the atoms' charges, and gives any maximum of the density on a bond between two like atoms of a non-metal or metalloid to those atoms.", "The values leave out spin–orbit coupling.", "The remaining notes are on the crystal's structure and ground state.", "r²SCAN leaves the 4f electron of trivalent Ce at the Fermi level, which can make an insulator a metal. A partly filled 4f shell has several states in r²SCAN, and a calculation can end in one that is up to 0.1 eV per atom above the lowest.", "The ground state's two gaps alone don't show whether spin–orbit coupling has inverted the bands.", "With spin–orbit coupling a gap in r²SCAN+rVV10 is usually too narrow, unless the bands are inverted, so it needn't be nearer the real one than the gap without.", "r²SCAN+rVV10 can choose the wrong magnetic order, or give one to a crystal that really has none."], "caution": "The crystal's structure or ground state is in some doubt; see the notes after the results.", "values": {"mean_charges_e": {"Rb": 0.8, "Ce": 1.89, "Bi": 1.38, "S": -1.28}, "charges_of_unlike_sites_e": {"S1": -1.34, "S2": -1.26}, "mean_basin_volumes_Å3": {"Rb": 28.0, "Ce": 20.7, "Bi": 22.7, "S": 34.0}}, "structure": {"cell": {"a": 8.436, "c": 22.819}, "sites": [["Rb", "3a", 0, 0, 0], ["Rb", "9e", 0.5, 0, 0], ["Ce", "9d", 0.5, 0, 0.5], ["Bi", "3b", 0, 0, 0.5], ["S", "6c", 0, 0, 0.2331], ["S", "18h", 0.1677, 0.8323, 0.0997]], "relaxed_in": "r²SCAN+rVV10", "starting_structure": "a calculated one from the Alexandria database"}, "ground_state": {"method": "r²SCAN+rVV10", "program": "our DFT code", "energy_above_hull_meV_per_atom": 0, "magnetic_order": "ferrimagnetic", "kind_of_order_is_decided_in_this_method": false}, "notes_on_the_results": {"notes": ["The remaining notes are on the crystal's structure and ground state.", "The magnetic order is undecided, since the states that were compared may fill their orbitals differently.", "Beside the open 4f shell of trivalent Ce, the gap in r²SCAN+rVV10 usually opens at the 4f levels, and one of this size was typically a third of HSE06's in our tests."]}, "run_times": {"this_property": ["Our DFT code, r²SCAN+rVV10 single point with Bader charges (16 atoms, 108 k-points, spin-polarised): 2.6 min on 16 vCPUs (Intel Xeon)."]}}